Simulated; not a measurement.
{"formula": "Tb6Er2YSc3", "space_group": "C2/m", "property": "vacancy", "of": {"defect": "Y vacancy", "charge": 0}, "method": {"name": "r²SCAN supercell, relaxed in a fixed cell", "program": "our DFT code", "known_error": "In 25 pure metals the vacancy's energy was 0.3 eV from the measured one on average and up to 1.1 eV off; no alloy or metallic compound was checked, and of magnetic compounds only two oxides, whose O vacancies were 0.3 and 0.9 eV too high."}, "notes": ["It is in a ferrimagnetic supercell of 48 atoms that repeats every 12.1 Å.", "In the compound the chemical potential of Y is at most its element's, and wherever it is lower, the vacancy costs less by as much.", "The remaining notes are on the crystal's structure and ground state.", "Tb and Er are calculated as trivalent, with their 4f electrons held in the core, so those moments and levels are left out. Their PAW files are pslibrary's, regenerated with an added f projector that was set by agreement with VASP."], "caution": "Some of these results are doubtful; see the notes after them.", "values": {"formation_energy_with_its_atom_put_in_its_element_eV": 1.67, "the_same_with_no_atom_moved_eV": 1.7, "element_as": "hcp Y (space group P6_3/mmc, ferromagnetic in r²SCAN, unlike the real metal; the moments lower that metal by about 40 meV per Y atom)", "change_of_net_moment_without_4f_moments_muB": null}, "structure": {"cell": {"a": 6.079, "b": 10.52, "c": 11.572, "beta": 100.04}, "sites": [["Tb", "4i", 0.2485, 0, 0.7412], ["Tb", "8j", 0.2466, 0.3327, 0.7413], ["Er", "4g", 0, 0.3333, 0], ["Y", "2a", 0, 0, 0], ["Sc", "2d", 0, 0.5, 0.5], ["Sc", "4h", 0, 0.1667, 0.5]], "relaxed_in": "r²SCAN", "starting_structure": "a calculated one from the Alexandria database"}, "ground_state": {"method": "r²SCAN", "program": "our DFT code", "energy_above_hull_meV_per_atom": 77, "magnetic_order_without_4f_moments": "ferrimagnetic", "kind_of_order_is_decided_in_this_method": false}, "notes_on_the_results": {"notes": ["Another defect let the crystal relax to a form that is 16 meV per atom lower, so the crystal is unstable at 0 K, and these numbers are for the undistorted form.", "Relaxing moves the nearest atoms: 6 Er by 0.02 Å outwards; 6 Tb by 0.01 Å outwards.", "The defect is counted from a perfect supercell that has only 2.7 μB at these runs' smearing and k-points, against 3.4 at the crystal's own, so its moment is unsure.", "A learned potential (PET-OMat) gave DFT its first guess, and found no other low minimum by pushing the atoms around this vacancy.", "The 4f electrons of Tb and Er are held in the core, so their moments are left out, and their number can't change beside a vacancy.", "The remaining notes are on the crystal's structure and ground state.", "The magnetic order is undecided, since the lowest states are too close to rank with confidence. DFT often gives a metal weak moments, outside its 4f shells, that the real one lacks, so this one's may not be real.", "Its lanthanide's own metal may have a lower magnetic order or stacking than we have counted, which could raise the energy above the hull slightly."]}, "run_times": {"this_property": ["The learned potential PET-OMat, relaxations of a supercell with a vacancy (47 atoms, 1 defect position): 31 s on 16 vCPUs (AMD EPYC).", "Our DFT code, r²SCAN relaxation in a fixed cell, 2 runs (18 k-points, spin-polarised): 7.3 min (48 atoms, 4 steps) and 13 min (47 atoms, 5 steps) on 16 vCPUs (Intel Xeon).", "Our DFT code, r²SCAN single point, 4 runs (spin-polarised): from 1.9 min (12 atoms, 72 k-points) to 34 min (47 atoms, 5×5×5 k-mesh) on 16 vCPUs (Intel Xeon), summing to 52 min.", "Together these used 19 vCPU-hours.", "Its runs, timed or not, include those on the perfect crystal, but not any shared ones behind its element's energy."]}}